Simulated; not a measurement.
{"formula": "CsYZnSe3", "space_group": "Cmcm", "property": "the gap and the moments in a hybrid functional", "method": {"name": "a hybrid functional, starting from the crystal as relaxed in r²SCAN+rVV10", "program": "dft", "settings": {"hybrid": "r2SCANh"}, "run_in": "r²SCANh", "as_run": ["The DFT code calculated the crystal as relaxed in r²SCAN+rVV10, with no atom moved, in r²SCANh, which has 10% exact exchange at every range, with the rest of exchange and correlation from r²SCAN."], "in_general": "Bands and any moments are made self-consistent in the hybrid from the ground state's magnetic order, with atoms held and without spin–orbit coupling. The less a crystal screens, the more exact exchange it needs. In our tests against 125 nonmagnetic solids' measured gaps, HSE06 was mostly nearer where PBE0 gave under 5 eV, which averaged 0.5 too wide. PBE0 was nearer above. Beyond 6.5 eV both fell short. The DFT code gives the levels and the moments, and our own scripts find the band edges among them."}, "notes": ["The DFT code calculated the crystal as relaxed in r²SCAN+rVV10, with no atom moved, in r²SCANh, which has 10% exact exchange at every range, with the rest of exchange and correlation from r²SCAN."], "structure": {"cell": {"a": 4.129, "b": 15.784, "c": 10.908}, "sites": [["Cs", "4c", 0, 0.2589, 0.25], ["Y", "4a", 0, 0, 0], ["Zn", "4c", 0, 0.5409, 0.25], ["Se", "4c", 0, 0.946, 0.25], ["Se", "8f", 0, 0.3807, 0.5587]], "relaxed_in": "r²SCAN+rVV10", "starting_structure": "a measured one from the Crystallography Open Database"}, "values": {"band_gap_by_r²SCANh_in_eV": 3.15}, "notes_on_the_results": {"notes": ["Band gap (r²SCANh): 3.15 eV, indirect, from Γ to the zone-boundary point k = (0, 1, 0). The least direct gap is 3.22 eV, at Γ. r²SCAN+rVV10's own gap is 2.55 eV, and its least direct gap is 2.60 eV. Here k is in the reciprocal axes of the conventional cell."]}, "run_times": {"this_calculation": ["r²SCANh single point with band energies (12 atoms, 48 k-points, bands at 1 k-point): 74 s on 16 vCPUs (Intel Xeon)."]}}